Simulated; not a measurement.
{"formula": "Al4C2SeS", "space_group": "I-4", "property": "vacancy", "of": {"defect": "S vacancy", "charge": 0}, "method": {"name": "r²SCAN supercell, relaxed in a fixed cell", "program": "dft", "known_error": "In 25 pure metals the vacancy's energy was 0.3 eV from the measured one on average and up to 1.1 eV off, and five vacancies other than O's in compounds with a gap were 0.2 to 1.1 eV too low; no alloy or metallic compound was checked, and of magnetic compounds only two oxides, whose O vacancies were 0.3 and 0.9 eV too high."}, "notes": ["It is in a supercell of 64 atoms that repeats every 10.2 Å.", "In the compound the chemical potential of S is at most its element's, and wherever it is lower, the vacancy costs less by as much.", "Only the neutral defect was calculated, though in a crystal with a gap a charged one may cost less.", "The remaining notes are on the crystal's structure and ground state.", "The gap in r²SCAN is typically 20 to 30% too narrow, by our tests."], "structure": {"cell": {"a": 5.099, "c": 9.741}, "sites": [["Al", "8g", 0.1685, 0.2448, 0.1273], ["C", "2a", 0, 0, 0], ["C", "2c", 0, 0.5, 0.25], ["Se", "2b", 0, 0, 0.5], ["S", "2d", 0, 0.5, 0.75]], "relaxed_in": "r²SCAN", "starting_structure": "a calculated one from the Open Quantum Materials Database"}, "values": {"formation_energy_with_its_atom_put_in_its_element_eV": 4.67, "the_same_with_no_atom_moved_eV": 4.76, "element_as": "orthorhombic S₈ (space group Fddd)", "change_of_net_moment_muB": 0.0}, "ground_state": {"method": "r²SCAN", "program": "dft", "energy_above_hull_meV_per_atom": 8, "magnetic_order": "none"}, "notes_on_the_results": {"notes": ["Relaxing moves the nearest atoms: 4 Al by 0.08 Å inwards.", "The crystal's gap in r²SCAN is 1.87 eV, and the vacancy leaves 2.0 electrons in it, about 0.8 eV above the valence band.", "A learned potential (PET-OMat) gave DFT its first guess. It also pushed the atoms around this vacancy to look for other minima, and the lowest that it reached in that way led DFT to the same energy as another starting structure."]}, "run_times": {"this_property": ["The learned potential PET-OMat, relaxations of a supercell with a vacancy (63 atoms, 1 defect position): 33 s on 16 vCPUs (AMD EPYC).", "r²SCAN relaxation in a fixed cell, 3 runs (9 k-points): from 13 s (64 atoms, 4 steps) to 16 s (63 atoms, 4 steps) on 16 vCPUs (AMD EPYC), summing to 43 s.", "r²SCAN single point, 5 runs (63 atoms): from 13 s (16 k-points) to 19 s (9 k-points, spin-polarised) on 16 vCPUs (AMD EPYC), summing to 77 s.", "r²SCAN single point, 3 runs: from 6 s (8 atoms, 72 k-points) to 31 s (63 atoms, 9 k-points) on 4 vCPUs (AMD EPYC), summing to 45 s.", "Together these used 44 vCPU-minutes.", "Its runs, timed or not, include those on the perfect crystal, but not any shared ones behind its element's energy."]}}